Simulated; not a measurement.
{"formula": "C14H28Li4O20", "space_group": "P-1", "property": "band gap", "method": {"name": "HSE06, without phonons or spin–orbit coupling, but for the values that name the coupling", "program": "dft", "known_error": "In our tests on 150 semiconductors to which it gave 1 to 4 eV, HSE06 missed the measured gap by 0.3 eV on average, and was up to about 1 eV too narrow in ionic ones."}, "notes": ["Coordinates of k are in the reciprocal axes of the conventional cell."], "structure": {"cell": {"a": 6.863, "b": 9.447, "c": 9.768, "alpha": 65.63, "beta": 84.7, "gamma": 82.44}, "sites": [["Li", "2i", 0.1155, 0.2393, 0.0496], ["Li", "2i", 0.2689, 0.0046, 0.3571], ["H", "2i", 0.0387, 0.9545, 0.2115], ["H", "2i", 0.1345, 0.1672, 0.5834], ["H", "2i", 0.1677, 0.5531, 0.0555], ["H", "2i", 0.204, 0.6585, 0.8882], ["H", "2i", 0.2107, 0.2591, 0.7819], ["H", "2i", 0.2403, 0.9522, 0.1184], ["H", "2i", 0.245, 0.4125, 0.8028], ["H", "2i", 0.2796, 0.0658, 0.7054], ["H", "2i", 0.307, 0.769, 0.0271], ["H", "2i", 0.4065, 0.5156, 0.237], ["H", "2i", 0.447, 0.6846, 0.3693], ["H", "2i", 0.4166, 0.8756, 0.6731], ["H", "2i", 0.5077, 0.794, 0.078], ["H", "2i", 0.5435, 0.1182, 0.169], ["C", "2i", 0.013, 0.5469, 0.5396], ["C", "2i", 0.1374, 0.4404, 0.3542], ["C", "2i", 0.1521, 0.316, 0.2952], ["C", "2i", 0.1859, 0.6261, 0.5069], ["C", "2i", 0.2508, 0.6957, 0.6056], ["C", "2i", 0.2937, 0.5287, 0.3174], ["C", "2i", 0.3172, 0.6226, 0.3928], ["O", "2i", 0.1303, 0.1795, 0.3913], ["O", "2i", 0.1571, 0.0107, 0.1696], ["O", "2i", 0.1576, 0.6647, 0.985], ["O", "2i", 0.1584, 0.1396, 0.6896], ["O", "2i", 0.1958, 0.3526, 0.1574], ["O", "2i", 0.2537, 0.297, 0.8528], ["O", "2i", 0.2491, 0.6094, 0.7448], ["O", "2i", 0.3155, 0.827, 0.5467], ["O", "2i", 0.3884, 0.8495, 0.024], ["O", "2i", 0.472, 0.9347, 0.7213]], "relaxed_in": "r²SCAN+rVV10", "starting_structure": "a measured one from the Crystallography Open Database"}, "values": {"band_gap_eV": 3.73, "gap_type": "indirect, but nearly direct", "valence_top_at": "zone-boundary point k = (0, 0, 0.5)", "conduction_bottom_at": "zone-boundary point k = (0.5, 0, 0)", "least_direct_gap_eV": 3.75, "least_direct_gap_at": "zone-boundary point k = (0, 0, 0.5)", "band_gap_with_spin_orbit_eV": 3.74}, "ground_state": {"method": "r²SCAN+rVV10", "program": "dft", "energy_above_hull_meV_per_atom": 72, "band_gap_eV": 3.02, "magnetic_order": "none"}, "notes_on_the_results": {"notes": ["The gap with spin–orbit coupling is HSE06's, plus the 0.01 eV that the coupling adds to the gap in r²SCAN on this structure.", "The remaining notes are on the crystal's structure and ground state.", "Its volume ends 6% smaller than in the measured structure from which it began. The calculation leaves out thermal and zero-point expansion."]}, "run_times": {"this_property": ["HSE06 single point with band energies (66 atoms, 12 k-points, bands at 6 k-points): 67 s on 16 vCPUs (AMD EPYC).", "r²SCAN single point, 2 runs (66 atoms): 12 s (24 k-points) and 32 s (72 k-points) on 16 vCPUs (AMD EPYC).", "r²SCAN single point with band energies, 2 runs (66 atoms, 24 k-points): 15 s (bands at 29 k-points) and 32 s (bands at 78 k-points) on 16 vCPUs (AMD EPYC).", "r²SCAN+SOC single point with band energies (66 atoms, 24 k-points, with a search for the band edges over many further k-points): 71 s on 16 vCPUs (AMD EPYC).", "Together these used 61 vCPU-minutes.", "Of these, the runs added for a study of the band edges with spin–orbit coupling (methods run: r²SCAN, r²SCAN+SOC) used 43 vCPU-minutes.", "A calculation may also rest on runs that weren't added for it."]}}